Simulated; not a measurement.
{"formula": "Ba4MgZn", "space_group": "P4/mmm", "property": "optical response and colour of a metal", "method": {"name": "r²SCAN", "program": "dft", "known_error": "In our tests on 21 metals, its reflectance near 633 nm missed the measured one by 4 percentage points in the median, but by 19 to 28 in copper, TiN and AuAl₂, and in an earlier test by 38 in VN."}, "notes": ["The spectrum is that of independent particles, without local fields or spin–orbit coupling. The free electrons' damping isn't calculated, but taken as 0.1 eV. The transitions between bands are smeared by 0.1 eV, and their lifetimes, which would smooth peaks and dips, are left out.", "A reflectance is a flat surface's at normal incidence, and the colour is that of its mirror reflection in daylight. They and ε are means over polarisations. The film is free-standing and has that mean ε, and the sunlight is AM1.5G. The sphere is far smaller than the wavelength, and a value for a range is a mean over photon energy. The dip is the lowest clear local minimum from 390 to 750 nm, and its place is only rough.", "These are the figures of the magnetic order that is given, and can change much with that order. The plasma energy and colour can be far off if the moments are false.", "The lowest plasmon is taken as the first energy at which ε₁ rises through zero with an ε₂ under 2, or under 5 if that zero is sharp. The strongest peak of energy loss can lie far higher."], "caution": "The crystal's structure or ground state is in some doubt; see the notes after the results.", "values": {"unscreened_plasma_energy_of_free_electrons_eV": 2.63, "least_unscreened_plasma_energy_over_polarisations_eV": 1.42, "polarisation_of_plasmon_and_onset": "across c", "lowest_plasmon_eV": 7.36, "interband_onset_eV": null, "reflectance_percent": {"450 nm": 43, "550 nm": 49, "633 nm": 55, "650 nm": 57}, "permittivity_at_633_nm": {"ε1": -4.7, "ε2": 7.4}, "dip_in_reflectance": {"wavelength_nm": 490, "reflectance_percent": 41}, "interband_ε2": {"0.5 eV": 43, "0.75 eV": 28, "1 eV": 24, "1.25 eV": 21, "1.5 eV": 17, "2 eV": 7.3, "3 eV": 5.9, "5 eV": 2.3}, "plasmonic_quality_−ε1/ε2_at_633_nm": 0.63, "colour_CIELAB": {"L*": 75, "a*": 4, "b*": 6, "C*": 7}, "sunlight_absorbed_by_an_opaque_piece_percent": 44, "daylight_through_a_10_nm_film_percent": 50, "width_of_hyperbolic_range_eV": 0.0, "absorption_of_a_small_sphere_in_water_um2_per_um3": {"400 to 700 nm": 38, "700 to 1350 nm": 7.9}, "mean_interband_ε2_from_800_to_2500_nm": 25}, "structure": {"cell": {"a": 4.233, "c": 15.773}, "sites": [["Ba", "2g", 0, 0, 0.3799], ["Ba", "2h", 0.5, 0.5, 0.1409], ["Mg", "1a", 0, 0, 0], ["Zn", "1d", 0.5, 0.5, 0.5]], "relaxed_in": "r²SCAN", "starting_structure": "a calculated one from the Open Quantum Materials Database"}, "ground_state": {"method": "r²SCAN", "program": "dft", "energy_above_hull_meV_per_atom": 9, "magnetic_order": "ferrimagnetic"}, "notes_on_the_results": {"notes": ["The free electrons' plasma energy is 2.63 eV (3.1 across c and 1.4 along c). The plasmon is given for light polarised across c, where the crystal conducts best. With the transitions between bands, the lowest plasmon lies at 7.36 eV, where that polarisation's ε₁ rises through zero and ε₂, with the free electrons' part, is 0.59. By axis, the lowest plasmons are: 7.36 eV across c and 7.52 eV (a zero at 0.80 eV is too damped) along c.", "For light polarised across c, the ε₂ of the transitions between bands is already over 1 at 0.3 eV, the lowest energy that is looked at, so no onset is given. A clear window, in which it stays under 1 just above the plasmon, is looked for only where the plasmon lies under 5 eV.", "The absorption of a small sphere of it in water has no strong, clear peak between 0.5 and 5 eV, but rises to 126 μm² per μm³ by 5 eV. The sphere's plasmon needs ε₁ near −3.5 and a small ε₂.", "From 0.3 eV, the lowest energy that is looked at, to 0.50 eV, ε₁ is negative for one polarisation and positive for another, and that is the widest of several such stretches. But to count as hyperbolic it has to be larger in size than ε₂ in both, and no such range is 0.05 eV wide. Within that stretch it comes nearest at 0.31 eV, where ε is −71 + 81i across c and 21 + 70i along c.", "The remaining notes are on the crystal's structure and ground state.", "DFT often gives a metal weak moments that the real one lacks, so this one's may not be real."]}, "run_times": {"this_property": ["r²SCAN single point with independent-particle optics (6 atoms, 324 k-points, 162-point k-mesh for the optics, 126 bands, k·p interpolation between the k-points, spin-polarised): 2.6 min on 4 vCPUs (AMD EPYC)."]}}